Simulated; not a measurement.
{"formula": "RbOsOCl4", "space_group": "C2/m", "property": "orbital make-up of the electronic states", "method": {"name": "r²SCAN+rVV10, with Löwdin's projections of the states", "program": "our DFT code", "known_error": "In our tests on 61 crystals, our DFT code and VASP agreed within 0.05 eV on a centre and 1 point on a share nine times in ten, but another choice of orbitals often changes a share by 10 to 60% of itself, and typically moves a centre by 0.1 eV, or by 0.3 for an early metal's d and 0.7 for a metal's p."}, "notes": ["Our DFT code projects the states on free atoms' orbitals, made orthogonal by Löwdin's method, and our own script averages over energy, so counts and shares are approximate.", "A shell's centre is the mean energy of the middle 80% of its filled states, over all its element's atoms, and its marks are the means around their 10% and 90% points. Its count includes its share of the bonds, so a formally empty shell has one too.", "What a shell has below the lowest energy that is counted, as in the 2s bands of N, O and F, is left out, so its count can be short.", "Energies are from the valence-band top, and states are counted down to −12 eV, or −17 for Rb 4p. A shell may have gaps between its marks, so its centre is a mean and needn't be a level. Weight in a distant band can pull a mark far out, and the centre too.", "The shares of the highest filled and the lowest empty state are means over any states that are degenerate with them. Those within 0.3 eV can differ, since a flatter band nearby can outweigh that state.", "The rest of the states lies in shells that aren't named, such as most elements' outer s, or in no orbital, as between the atoms. Most metals' empty p shells aren't projected on, so their neighbours' counts and shares take in part of that weight.", "These states are calculated without spin–orbit coupling, which would split Os 5d and Rb 4p.", "The remaining notes are on the crystal's structure and ground state.", "Without a U, the gap in r²SCAN+rVV10 of a compound with moments on an open d shell can be several times too narrow.", "The magnetic orders were compared without spin–orbit coupling, which is strong on Os, and can change which is lowest.", "r²SCAN+rVV10 can choose the wrong magnetic order, or give one to a crystal that really has none."], "caution": "The crystal's structure or ground state is in some doubt; see the notes after the results.", "structure": {"cell": {"a": 12.07, "b": 3.743, "c": 7.545, "beta": 109.63}, "sites": [["Rb", "2a", 0, 0, 0], ["Os", "2d", 0, 0.5, 0.5], ["O", "2c", 0, 0, 0.5], ["Cl", "4i", 0.3498, 0, 0.205], ["Cl", "4i", 0.3595, 0, 0.6486]], "relaxed_in": "r²SCAN+rVV10", "starting_structure": "a calculated one from the Open Quantum Materials Database"}, "values": {"filled_shells": {"Rb 4p": {"electrons_per_atom": 6.0, "centre_eV": -9.77, "lower_mark_eV": -10.1, "upper_mark_eV": -9.6}, "Os 5d": {"electrons_per_atom": 5.6, "centre_eV": -4.18, "lower_mark_eV": -6.6, "upper_mark_eV": -0.4}, "O 2p": {"electrons_per_atom": 4.7, "centre_eV": -4.59, "lower_mark_eV": -7.8, "upper_mark_eV": -1.3}, "Cl 3p": {"electrons_per_atom": 5.4, "centre_eV": -2.67, "lower_mark_eV": -5.2, "upper_mark_eV": -1.3}}, "shares_within_0.3_eV_of_the_valence_band_top_percent": {"Os 5d": 45, "Cl 3p": 31, "O 2p": 22, "the rest": 2}, "shares_within_0.3_eV_of_the_conduction_band_bottom_percent": {"Os 5d": 63, "Cl 3p": 34, "the rest": 3}, "shares_of_the_highest_filled_state_percent": {"Os 5d": 47, "O 2p": 33, "Cl 3p": 18, "the rest": 2}, "shares_of_the_lowest_empty_state_percent": {"Os 5d": 66, "Cl 3p": 31, "O 2p": 1, "the rest": 3}}, "ground_state": {"method": "r²SCAN+rVV10", "program": "our DFT code", "energy_above_hull_meV_per_atom": 19, "magnetic_order": "antiferromagnetic"}, "notes_on_the_results": {"notes": ["The highest energy at which Rb 4p holds most of the states is −9.51 eV, and the next band begins 0.25 eV above that.", "The remaining notes are on the crystal's structure and ground state.", "The crystal's strongest bonds, judged by their lengths, formed layers before its relaxation, and now form a three-dimensional network."]}, "run_times": {"this_property": ["Our DFT code, r²SCAN+rVV10 single point with density of states (14 atoms, 80 k-points, 640-point k-mesh for the density of states, spin-polarised): 74 s on 16 vCPUs (AMD EPYC)."]}}